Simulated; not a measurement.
{"formula": "RuRh3", "space_group": "P4/mmm", "property": "relaxed structure and formation energy", "method": {"name": "r²SCAN", "program": "dft", "known_error": "On alloys and other crystals with few anions or none in our tests, it missed measured formation enthalpies by 0.05 eV per atom and volumes by 1.5% on average. Its competing phases and elements may have used any of our builds. Put on one zero, their energies agreed within 0.13 meV per atom in nine of ten, but about one magnetic run in fifty ended in another state."}, "notes": ["A learned potential took the relaxation's first steps, and DFT finished it. No distortion of lower symmetry was looked for, except any that an order of spins or orbitals brings, so the crystal may be unstable against one.", "The hull is built from a list of measured and predicted phases of these elements, in the same method. Most of those were relaxed by a learned potential and then loosely by DFT, which in a few left the potential's cell as it was.", "In our tests the cohesive energies of 22 transition metals missed by 0.4 eV per atom on average, and a compound carries its elements' errors in proportion.", "The states at the Fermi level are averaged over about 0.1 eV.", "A label such as Rh1 counts that element's sites, in the structure's order.", "The formation energy is relative to hcp Ru and fcc Rh."], "values": {"formation_energy_eV_per_atom": 0.014, "energy_above_hull_meV_per_atom": 18, "cohesive_energy_eV_per_atom": 5.64, "band_gap_eV": 0.0, "states_at_fermi_level_per_eV_per_atom": 1.19, "unenhanced_sommerfeld_coefficient_mJ_per_K2_per_mol_of_atoms": 2.81, "density_g_per_cm3": 12.45, "volume_Å3_per_atom": 13.66, "magnetic_order": "none", "dimensions_of_bonding": 3, "is_polar": false, "nearest_neighbours_Å": {"Ru–Rh": 2.66, "Rh–Rh": 2.68}, "neighbours": {"Ru": "8 Rh at 2.66 Å and 4 Ru at 2.68 Å [cuboctahedron]", "Rh1": "12 Rh (4 at 2.68 and 8 at 2.71 Å) [cuboctahedron]", "Rh2": "4 Ru at 2.66 Å and 8 Rh (4 at 2.68 and 4 at 2.71 Å) [cuboctahedron]"}, "lowest_mixture_of_other_formulas": [{"formula": "RuRh8", "space_group": "I4/mmm", "share_of_atoms": 0.643, "formation_energy_eV_per_atom": -0.002, "structure_is_from": "Alexandria"}, {"formula": "RuRh", "space_group": "P-3m1", "share_of_atoms": 0.357, "formation_energy_eV_per_atom": -0.008, "structure_is_from": "Alexandria"}], "energy_above_that_mixture_meV_per_atom": 18}, "measured": ["Measured on Rh0.75Ru0.25 (alloy, Fm-3m): Sommerfeld coefficient 4.385 mJ/(K²·mol of atoms) (low-temperature specific heat)."], "structure": {"cell": {"a": 2.679, "c": 7.614}, "sites": [["Ru", "1a", 0, 0, 0], ["Rh", "1b", 0, 0, 0.5], ["Rh", "2h", 0.5, 0.5, 0.246]], "relaxed_in": "r²SCAN", "before_relaxation": {"source": "a calculated one from the Alexandria database", "space_group": "P4/mmm", "cell": {"a": 2.709, "c": 7.686}, "sites": [["Ru", "1a", 0, 0, 0], ["Rh", "1b", 0, 0, 0.5], ["Rh", "2h", 0.5, 0.5, 0.2457]]}}, "notes_on_the_results": {"notes": ["Another structure of this formula, one built by analogy with a form of RuIr₃, in space group I4/mmm, lies 15 meV per atom above the crystal.", "No lower state came from starting with parallel or opposed spins."]}, "run_times": {"relaxation_and_ground_state": ["The learned potential PET-MAD, first guess at the structure, which DFT may not use (4 atoms): 11 s on 4 vCPUs (AMD EPYC).", "r²SCAN single point, 17 runs: from 5 s (4 atoms, 588 k-points, light settings) to 23 s (8 atoms, 400 k-points, spin-polarised, light settings) on 4 vCPUs (Intel Xeon), summing to 3.2 min.", "r²SCAN relaxation (4 atoms, 726 k-points, 5 steps): 12 s on 4 vCPUs (Intel Xeon).", "r²SCAN relaxation (4 atoms, 3,888 k-points, 4 steps): 11 s on 16 vCPUs (Intel Xeon).", "r²SCAN single point with band energies (4 atoms, 864 k-points, bands at 333 k-points): 15 s on 4 vCPUs (Intel Xeon).", "Together these used 18 vCPU-minutes."]}}